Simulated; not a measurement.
{"formula": "CaSO4", "space_group": "P6_222", "property": "electronic permittivity and Born charges", "method": {"name": "HSE06 perturbation theory, with the ions held, on the structure from r²SCAN", "program": "dft", "known_error": "In our tests of HSE06 on 19 crystals without moments, the electronic permittivity was typically 2% from the measured one, and at worst 35% too low."}, "notes": ["The indices and the reflectance, at normal incidence, hold well below the gap and above the vibrations, and the polarisability is by Clausius and Mossotti's relation. A single permittivity is a mean over directions, and the single index and the reflectance follow from the mean electronic permittivity. The principal indices are listed lowest first, and the birefringence is their spread.", "Tensors have x along a and y in the plane of a and b, and a Born tensor is that of the atom at its site's listed position, with a row for each direction of the field.", "The structure's stability wasn't tested in HSE06.", "The remaining notes are on the crystal's structure and ground state.", "A real form can lie above another if it is made at high pressure or temperature. DFT can also misrank two forms, as r²SCAN puts rutile above anatase, and hcp Co above bcc.", "The gap in r²SCAN is typically 20 to 30% too narrow, by our tests."], "structure": {"cell": {"a": 6.987, "c": 6.28}, "sites": [["Ca", "3c", 0.5, 0, 0], ["S", "3d", 0.5, 0, 0.5], ["O", "12k", 0.1363, 0.4472, 0.3082]], "relaxed_in": "r²SCAN", "starting_structure": "a measured one from the Crystallography Open Database"}, "values": {"electronic_permittivity": 2.28, "refractive_index": 1.51, "principal_refractive_indices": [1.489, 1.489, 1.55], "birefringence": 0.061, "reflectance_below_the_gap": 0.041, "electronic_polarisability_Å3_per_formula_unit": 6.31, "electronic_permittivity_tensor": [[2.22, 0, 0], [0, 2.22, 0], [0, 0, 2.4]], "born_charges_e": [{"site": "Ca", "mean": 2.5, "tensor": [[1.9, 0, 0], [0, 2.9, 0], [0, 0, 2.69]]}, {"site": "S", "mean": 3.46, "tensor": [[2.81, 0, 0], [0, 3.72, 0], [0, 0, 3.85]]}, {"site": "O", "mean": -1.49, "tensor": [[-2.0, 0.09, -0.53], [-0.02, -0.83, 0.05], [-0.53, 0.11, -1.63]]}]}, "measured": ["Measured on CaSO4 (anhydrite, Cmcm): electronic permittivity 2.5 (polycrystal, at optical frequencies).", "Measured on CaSO4 (anhydrite, Cmcm): electronic permittivity 2.5 (polycrystal, optical frequencies).", "Measured: refractive index 1.505 (soluble anhydrite).", "Measured on CaSO4 (anhydrite, Cmcm): size of the birefringence 0.045 (at 589 nm).", "Measured on CaSO4 (anhydrite, Cmcm): size of the birefringence 0.044 (single crystal, average value for the natural mineral)."], "ground_state": {"method": "r²SCAN", "program": "dft", "energy_above_hull_meV_per_atom": 13, "magnetic_order": "none"}, "notes_on_the_results": {"notes": ["The remaining notes are on the crystal's structure and ground state.", "The crystal lies 13 meV per atom above another structure of this formula, a measured one (COD 9017811) in space group Cmcm."]}, "run_times": {"this_property": ["HSE06 single point (18 atoms, 3×3×3 k-mesh): 15 s on 16 vCPUs (AMD EPYC).", "HSE06 DFPT permittivity and Born charges with their ground state (18 atoms, 3×3×3 k-mesh, further k-points of its own for the field's response): 59 s on 16 vCPUs (AMD EPYC).", "Together these used 20 vCPU-minutes."]}}